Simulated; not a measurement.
{"formula": "C10H8CdN2O2S2", "space_group": "P2_1/c", "property": "electric field gradients and quadrupole couplings", "method": {"name": "r²SCAN+rVV10", "program": "dft", "known_error": "In our tests on 74 crystals, 83 quadrupole couplings of various elements lay typically 10% from the measured ones, and within 25% four times in five, though small ones can be far off."}, "notes": ["The gradients are for atoms at rest. Vzz is the tensor's principal value of largest size. A coupling is the size of eQVzz/h, for the isotope's tabulated quadrupole moment Q (Stone, IAEA, INDC(NDS)-0833, 2021). A site's number counts its element's sites in the structure's order.", "Our tests had no ²H, and no ¹⁴N in a molecule. Where water or a CH₃, NH₃ or NH₄ group turns, a measured coupling is an average, and can be far smaller.", "The remaining notes are on the crystal's structure and ground state.", "The gap in r²SCAN+rVV10 is typically 20 to 30% too narrow, by our tests."], "values": {"sites": {"N": {"Vzz_1e21_V_per_m2": 5.27, "asymmetry": 0.79, "Vzz_axis": "towards a neighbouring O", "isotope": "14N", "quadrupole_coupling_size_MHz": 2.61, "highest_NQR_line_MHz": 2.47}, "H1": {"Vzz_1e21_V_per_m2": 2.85, "asymmetry": 0.06, "isotope": "2H", "quadrupole_coupling_size_MHz": 0.197, "highest_NQR_line_MHz": 0.151}, "H2": {"Vzz_1e21_V_per_m2": 2.8, "asymmetry": 0.07, "isotope": "2H", "quadrupole_coupling_size_MHz": 0.193, "highest_NQR_line_MHz": 0.148}, "H3": {"Vzz_1e21_V_per_m2": 2.81, "asymmetry": 0.06, "isotope": "2H", "quadrupole_coupling_size_MHz": 0.194, "highest_NQR_line_MHz": 0.149}, "H4": {"Vzz_1e21_V_per_m2": 2.88, "asymmetry": 0.05, "isotope": "2H", "quadrupole_coupling_size_MHz": 0.199, "highest_NQR_line_MHz": 0.152}, "Cd": {"Vzz_1e21_V_per_m2": -16.5, "asymmetry": 0.4}, "C1": {"Vzz_1e21_V_per_m2": -3.08, "asymmetry": 0.12}, "C2": {"Vzz_1e21_V_per_m2": -2.41, "asymmetry": 0.05}, "C3": {"Vzz_1e21_V_per_m2": 2.64, "asymmetry": 0.12}, "C4": {"Vzz_1e21_V_per_m2": 2.61, "asymmetry": 0.46}, "C5": {"Vzz_1e21_V_per_m2": 3.29, "asymmetry": 0.07}, "O": {"Vzz_1e21_V_per_m2": 25.7, "asymmetry": 0.36, "isotope": "17O", "quadrupole_coupling_size_MHz": 15.9, "highest_NQR_line_MHz": 4.66}, "S": {"Vzz_1e21_V_per_m2": 19.6, "asymmetry": 0.47, "isotope": "33S", "quadrupole_coupling_size_MHz": 32.9, "highest_NQR_line_MHz": 17.0}}}, "structure": {"cell": {"a": 9.93, "b": 3.749, "c": 14.427, "beta": 101.24}, "sites": [["N", "4e", 0.1539, 0.0127, 0.3728], ["H", "4e", 0.0662, 0.7445, 0.7493], ["H", "4e", 0.2855, 0.6868, 0.1938], ["H", "4e", 0.4828, 0.2417, 0.4452], ["H", "4e", 0.5023, 0.5718, 0.799], ["Cd", "2a", 0, 0, 0], ["C", "4e", 0.162, 0.6441, 0.7893], ["C", "4e", 0.2669, 0.1571, 0.4312], ["C", "4e", 0.2846, 0.6779, 0.7601], ["C", "4e", 0.3926, 0.1265, 0.401], ["C", "4e", 0.4027, 0.543, 0.818], ["O", "4e", 0.0311, 0.0156, 0.3972], ["S", "4e", 0.2541, 0.1461, 0.0363]], "relaxed_in": "r²SCAN+rVV10", "starting_structure": "a measured one from the Crystallography Open Database"}, "ground_state": {"method": "r²SCAN+rVV10", "program": "dft", "energy_above_hull_meV_per_atom": 351, "magnetic_order": "none"}, "notes_on_the_results": {"notes": ["By Löwdin's projections, N's p orbital along the axis of Vzz holds 1.02 electrons, and the two across it 1.29 each on average. These counts move charge from anions to cations, so they compare only between sites with like neighbours, and to about 0.03 electron. In our tests such counts followed large changes of a gradient, but not always those of about 10%."]}, "run_times": {"this_property": ["r²SCAN+rVV10 single point with electric field gradients (50 atoms, 72 k-points): 17 s on 16 vCPUs (AMD EPYC).", "r²SCAN+rVV10 single point (50 atoms, 72 k-points): 23 s on 16 vCPUs (AMD EPYC).", "Together these used 11 vCPU-minutes."]}}